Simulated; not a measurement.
{"formula": "MnRh2Al3", "space_group": "P4/mmm", "property": "relaxed structure and formation energy", "method": {"name": "r²SCAN", "program": "dft", "known_error": "On magnetic metals in our tests, it missed measured formation enthalpies by 0.08 eV per atom and volumes by 2% on average. Its competing phases and elements may have used any of our builds. Put on one zero, their energies agreed within 0.13 meV per atom in nine of ten, but about one magnetic run in fifty ended in another state."}, "notes": ["A learned potential took the relaxation's first steps, and DFT finished it. No distortion of lower symmetry was looked for, except any that an order of spins or orbitals brings, so the crystal may be unstable against one.", "The hull is built from a list of measured and predicted phases of these elements, in the same method. Most of those were relaxed by a learned potential and then loosely by DFT, which in a few left the potential's cell as it was.", "In our tests the cohesive energies of 22 transition metals missed by 0.4 eV per atom on average, and a compound carries its elements' errors in proportion.", "The states at the Fermi level are averaged over about 0.1 eV.", "A label such as Al1 counts that element's sites, in the structure's order.", "The formation energy is relative to antiferromagnetic δ-Mn (lower in r²SCAN than its usual form), fcc Rh and fcc Al.", "Our list of phases has no other structure of this formula, so none was compared.", "r²SCAN can give a metal moments that are too large, or that the real one lacks, and can choose the wrong order."], "caution": "Some of these results are doubtful; see the notes after them.", "structure": {"cell": {"a": 2.925, "c": 9.366}, "sites": [["Mn", "1a", 0, 0, 0], ["Rh", "2g", 0, 0, 0.3373], ["Al", "1d", 0.5, 0.5, 0.5], ["Al", "2h", 0.5, 0.5, 0.1737]], "relaxed_in": "r²SCAN", "before_relaxation": {"source": "a calculated one from the Alexandria database", "space_group": "P4/mmm", "cell": {"a": 2.966, "c": 9.055}, "sites": [["Mn", "1a", 0, 0, 0], ["Rh", "2g", 0, 0, 0.3328], ["Al", "1d", 0.5, 0.5, 0.5], ["Al", "2h", 0.5, 0.5, 0.1633]]}}, "values": {"formation_energy_eV_per_atom": -0.862, "energy_above_hull_meV_per_atom": 24, "cohesive_energy_eV_per_atom": 5.01, "band_gap_eV": 0.0, "states_at_fermi_level_per_eV_per_atom": 0.24, "unenhanced_sommerfeld_coefficient_mJ_per_K2_per_mol_of_atoms": 0.57, "density_g_per_cm3": 7.08, "volume_Å3_per_atom": 13.36, "magnetic_order": "ferromagnetic", "kind_of_order_is_decided_in_this_method": false, "net_moment_μB_per_formula_unit": 2.65, "dimensions_of_bonding": 3, "is_polar": false, "nearest_neighbours_Å": {"Rh–Al": 2.57, "Mn–Al": 2.63}, "neighbours": {"Mn": "8 Al at 2.63 Å and 4 Mn at 2.93 Å", "Rh": "8 Al at 2.57 Å and 5 Rh (4 at 2.93 and 1 at 3.05 Å)", "Al1": "8 Rh at 2.57 Å and 4 Al at 2.93 Å", "Al2": "4 Rh at 2.57 Å, 4 Mn at 2.63 Å and 4 Al at 2.93 Å"}, "shortest_distances_of_other_pairs_Å": {"Mn–Rh": 3.16}, "lowest_mixture_of_other_formulas": [{"formula": "RhAl", "space_group": "Pm-3m", "share_of_atoms": 0.667, "formation_energy_eV_per_atom": -1.167, "structure_is_from": "the Materials Project"}, {"formula": "MnAl", "space_group": "P4/mmm", "share_of_atoms": 0.333, "formation_energy_eV_per_atom": -0.324, "structure_is_from": "the Materials Project"}], "energy_above_that_mixture_meV_per_atom": 24}, "notes_on_the_results": {"notes": ["The relaxed crystal is itself among the listed phases, one from Alexandria.", "The magnetic order is undecided, since the lowest states are too close to rank with confidence."]}, "run_times": {"relaxation_and_ground_state": ["The learned potential PET-OMat, first guess at the structure, which DFT may not use (6 atoms): 9 s on 4 vCPUs (AMD EPYC).", "r²SCAN single point, 9 runs: from 6 s (6 atoms, 128 k-points, spin-polarised) to 16 s (6 atoms, 1,152 k-points, spin-polarised) on 4 vCPUs (AMD EPYC), summing to 95 s.", "r²SCAN single point, 7 runs (spin-polarised): from 7 s (12 atoms, 300 k-points, light settings) to 30 s (24 atoms, 288 k-points) on 16 vCPUs (AMD EPYC), summing to 1.7 min.", "r²SCAN relaxation, 3 runs (spin-polarised): from 9 s (6 atoms, 486 k-points, 6 steps) to 42 s (24 atoms, 126 k-points, 7 steps) on 16 vCPUs (AMD EPYC), summing to 61 s.", "r²SCAN single point, 2 runs (12 atoms, spin-polarised, light settings): 19 s (294 k-points) and 23 s (400 k-points) on 4 vCPUs (AMD EPYC).", "r²SCAN single point with band energies (6 atoms, 1,152 k-points, bands at 247 k-points, spin-polarised): 11 s on 16 vCPUs (AMD EPYC).", "Together these used 56 vCPU-minutes."]}}